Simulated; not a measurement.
{"series": "The coherent twin boundary on (1 1 1) in fcc crystals", "what_changes": "the crystal", "about": "These values are gathered from the members' own records, and the series may have further members that aren't given here. A pair of members is compared in the methods that have both. The methods disagree on it if two put it in opposite orders, each by more than any stated margin, and it's otherwise too close to tell if one is within that margin. Signs are counted likewise. A percentage is null where the mean size is within the margin. Agreement between methods doesn't show that they're right.", "quantities": [{"quantity": "the fault's energy, in mJ/m²", "methods_and_checks": [{"for": ["Al", "Cu", "Ru", "Rh", "Pd", "Ag", "Ir", "Pt", "Au", "Pb"], "about": "r²SCAN relaxed a member in the DFT code, with plane waves and PAW, and any other functional is a single point on that structure, scaled to its own volume but for HSE06 and TASK. Against measured intrinsic faults in eight fcc metals, three of them from compilations, the median error was 7% (11 mJ/m²) in r²SCAN, 9% in PBEsol and 21% in RPBE. Other stackings weren't checked, nor any hcp metal but Co."}, {"for": ["Co", "Ni"], "about": "Against measured intrinsic faults in eight fcc metals, three of them from compilations, the median error was 7% (11 mJ/m²) in r²SCAN, 9% in PBEsol and 21% in RPBE. Other stackings weren't checked, nor any hcp metal but Co."}], "members": [{"member": "Al", "r2SCAN": 63.5, "PBEsol": 54.3, "RPBE": 51.8, "LDA": 57.0}, {"member": "Co"}, {"member": "Ni"}, {"member": "Cu", "r2SCAN": 24.3, "PBEsol": 22.5, "RPBE": 19.8, "LDA": 23.8}, {"member": "Ru", "r2SCAN": -252.0, "PBEsol": -239.0, "RPBE": -222.0, "LDA": -244.0}, {"member": "Rh", "r2SCAN": 118.0, "PBEsol": 107.0, "RPBE": 92.5, "LDA": 112.0}, {"member": "Pd", "r2SCAN": 77.3, "PBEsol": 80.0, "RPBE": 62.0, "LDA": 86.9}, {"member": "Ag", "r2SCAN": 9.2, "PBEsol": 12.5, "RPBE": 6.3, "LDA": 14.4}, {"member": "Ir", "r2SCAN": 203.0, "PBEsol": 181.0, "RPBE": 167.0, "LDA": 187.0}, {"member": "Pt", "r2SCAN": 163.0, "PBEsol": 155.0, "RPBE": 136.0, "LDA": 162.0}, {"member": "Au", "r2SCAN": 15.0, "PBEsol": 15.4, "RPBE": 12.3, "LDA": 15.5}, {"member": "Pb", "r2SCAN": 25.4, "PBEsol": 21.9, "RPBE": 22.8, "LDA": 22.1}]}]}